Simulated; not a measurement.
{"formula": "Ca2Cu2In", "space_group": "C2/c", "property": "orbital make-up of the electronic states", "method": {"name": "r²SCAN, with Löwdin's projections of the states", "program": "our DFT code", "known_error": "In our tests on 61 crystals, our DFT code and VASP agreed within 0.05 eV on a centre and 1 point on a share nine times in ten, but another choice of orbitals often changes a share by 10 to 60% of itself, and typically moves a centre by 0.1 eV, or by 0.3 for an early metal's d and 0.7 for a metal's p."}, "notes": ["Our DFT code projects the states on free atoms' orbitals, made orthogonal by Löwdin's method, and our own script averages over energy, so counts and shares are approximate.", "A shell's centre is the mean energy of the middle 80% of its filled states, over all its element's atoms, and its marks are the means around their 10% and 90% points. Its count includes its share of the bonds, so a formally empty shell has one too.", "Energies are from the Fermi level, and states are counted down to −12 eV, or −17 for In 5s and In 5p. A shell may have gaps between its marks, so its centre is a mean and needn't be a level. Weight in a distant band can pull a mark far out, and the centre too.", "Densities of states are of both spins, and are converged to about 5%, except beside narrow peaks and in dips. Those at the Fermi level are averaged over about 0.1 eV, so beside a steep edge they take in its tail.", "The rest of the states lies in shells that aren't named, such as most elements' outer s, or in no orbital, as between the atoms. Most metals' empty p shells aren't projected on, so their neighbours' counts and shares take in part of that weight.", "The empty d shell of Ca is projected on for the shares, and not for the counts.", "The d shell of Ca is wide enough to take in part of the neighbours' states, so its weight at the Fermi level can be too high.", "These states are calculated without spin–orbit coupling, which would split In 5p."], "caution": "The crystal's structure or ground state is in some doubt; see the notes after the results.", "values": {"filled_shells": {"Cu 3d": {"electrons_per_atom": 9.8, "centre_eV": -2.95, "lower_mark_eV": -3.4, "upper_mark_eV": -2.4}, "In 5s": {"electrons_per_atom": 1.6, "centre_eV": -5.55, "lower_mark_eV": -7.1, "upper_mark_eV": -1.8}, "In 5p": {"electrons_per_atom": 3.4, "centre_eV": -1.85, "lower_mark_eV": -4.2, "upper_mark_eV": -0.2}}, "states_at_the_fermi_level_per_eV_per_atom": 0.6, "mean_states_per_eV_per_atom_in_ranges_from_the_fermi_level": {"−1.5 to 0 eV": 0.48, "−0.3 to 0 eV": 0.62, "0 to 0.3 eV": 0.45, "0 to 1.5 eV": 0.49}, "shares_at_the_fermi_level_percent": {"In 5p": 38, "Ca 3d": 33, "Cu 3d": 8, "In 5s": 1, "the rest": 20}, "states_at_the_fermi_level_per_eV_per_atom_of_its_element": {"Ca 3d": 0.5, "Cu 3d": 0.12, "In 5s": 0.026, "In 5p": 1.14}}, "structure": {"cell": {"a": 9.898, "b": 5.698, "c": 8.125, "beta": 103.62}, "sites": [["Ca", "8f", 0.1489, 0.1444, 0.1487], ["Cu", "8f", 0.1414, 0.3548, 0.4986], ["In", "4e", 0, 0.6457, 0.25]], "relaxed_in": "r²SCAN", "starting_structure": "a calculated one from the Alexandria database"}, "ground_state": {"method": "r²SCAN", "program": "our DFT code", "energy_above_hull_meV_per_atom": 28, "magnetic_order": "none"}, "notes_on_the_results": {"notes": ["Within 1.5 eV of the Fermi level the density of states, per eV and atom and averaged over about 0.1 eV, is highest (0.85) at the upper end of that range. Within 1.5 eV of the Fermi level it is lowest (0.32) at +0.90 eV.", "The remaining notes are on the crystal's structure and ground state.", "Another structure of this formula, one built by analogy with a form of Ca₂Cu₂Ga, in space group Immm, lies 6 meV per atom below the crystal."]}, "run_times": {"this_property": ["Our DFT code, r²SCAN single point with density of states, 2 runs (10 atoms, 320 k-points, 1,764-point k-mesh for the density of states): 47 to 51 s each on 16 vCPUs (AMD EPYC).", "Of these, the runs added for the analysis of the shells (methods run: r²SCAN) used 13 vCPU-minutes.", "Of these, the runs added for the analysis of the Fermi level (methods run: r²SCAN) used 14 vCPU-minutes.", "A calculation may also rest on runs that weren't added for it."]}}